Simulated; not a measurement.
{"formula": "ScPd8Bi2", "space_group": "C2/m", "property": "relaxed structure and formation energy", "method": {"name": "r²SCAN", "program": "dft", "known_error": "On alloys and other crystals with few anions or none in our tests, it missed measured formation enthalpies by 0.05 eV per atom and volumes by 1.5% on average. Its competing phases and elements may have used any of our builds. Put on one zero, their energies agreed within 0.13 meV per atom in nine of ten, but about one magnetic run in fifty ended in another state."}, "notes": ["A learned potential took the relaxation's first steps, and DFT finished it. No distortion of lower symmetry was looked for, except any that an order of spins or orbitals brings, so the crystal may be unstable against one.", "The values with spin–orbit coupling rest on a further run, with no atom moved. All the others leave it out. In our tests on four compounds of Pb, formation energies lay 0.12 eV per atom below measured enthalpies on average without the coupling, and 0.03 below with it.", "The hull is built from a list of measured and predicted phases of these elements, in the same method. Most of those were relaxed by a learned potential and then loosely by DFT, which in a few left the potential's cell as it was.", "In our tests the cohesive energies of 22 transition metals missed by 0.4 eV per atom on average, and a compound carries its elements' errors in proportion.", "Without spin–orbit coupling, which lowers free atoms of Tl, Pb, Bi and Po, the cohesive energy is too high.", "The states at the Fermi level are averaged over about 0.1 eV.", "A label such as Pd1 counts that element's sites, in the structure's order.", "The formation energy is relative to hcp Sc (ferromagnetic in r²SCAN, unlike the real metal; the moments lower that metal by about 40 meV per Sc atom), fcc Pd (ferromagnetic in r²SCAN, unlike the real metal; the moments lower that metal by about 10 meV per Pd atom) and rhombohedral Bi.", "Our list of phases has no other structure of this formula, so none was compared."], "structure": {"cell": {"a": 15.297, "b": 4.07, "c": 6.514, "beta": 109.54}, "sites": [["Sc", "2a", 0, 0, 0], ["Pd", "4i", 0.0818, 0, 0.4507], ["Pd", "4i", 0.1726, 0, 0.9272], ["Pd", "4i", 0.3657, 0, 0.8085], ["Pd", "4i", 0.4626, 0, 0.2606], ["Bi", "4i", 0.2971, 0, 0.3397]], "relaxed_in": "r²SCAN", "before_relaxation": {"source": "a calculated one from the Alexandria database", "space_group": "C2/m", "cell": {"a": 15.174, "b": 4.121, "c": 6.597, "beta": 108.87}, "sites": [["Sc", "2a", 0, 0, 0], ["Pd", "4i", 0.0834, 0, 0.448], ["Pd", "4i", 0.1739, 0, 0.9219], ["Pd", "4i", 0.3652, 0, 0.814], ["Pd", "4i", 0.4622, 0, 0.2633], ["Bi", "4i", 0.2929, 0, 0.3399]]}}, "values": {"formation_energy_eV_per_atom": -0.443, "energy_above_hull_meV_per_atom": 40, "cohesive_energy_eV_per_atom": 4.21, "band_gap_eV": 0.0, "states_at_fermi_level_per_eV_per_atom": 0.44, "unenhanced_sommerfeld_coefficient_mJ_per_K2_per_mol_of_atoms": 1.04, "density_g_per_cm3": 11.42, "volume_Å3_per_atom": 17.37, "magnetic_order": "none", "formation_energy_with_spin_orbit_eV_per_atom": -0.409, "band_gap_with_spin_orbit_eV": 0.0, "states_at_fermi_level_with_spin_orbit_per_eV_per_atom": 0.44, "dimensions_of_bonding": 3, "is_polar": false, "nearest_neighbours_Å": {"Pd–Bi": 2.72, "Pd–Pd": 2.74, "Sc–Pd": 2.78}, "neighbours": {"Sc": "12 Pd (2 at 2.78, 6 at 2.83 and 4 at 2.86 Å) [cuboctahedron]", "Pd1": "8 Pd at 2.74 to 3.00 Å, 1 Sc at 2.78 Å and 2 Bi at 2.78 Å", "Pd2": "3 Bi (1 at 2.72 and 2 at 2.81 Å), 1 Sc at 2.83 Å and 8 Pd at 2.85 to 3.29 Å [cuboctahedron]", "Pd3": "7 Pd (6 at 2.81 to 2.92 and 1 at 3.29 Å), 2 Sc at 2.86 Å and 3 Bi (1 at 2.88 and 2 at 3.11 Å) [distorted cuboctahedron]", "Pd4": "9 Pd at 2.74 to 3.00 Å, 1 Bi at 2.75 Å and 2 Sc at 2.83 Å [cuboctahedron]", "Bi": "9 Pd at 2.72 to 3.11 Å"}, "shortest_distances_of_other_pairs_Å": {"Bi–Bi": 3.55}, "lowest_mixture_of_other_formulas": [{"formula": "ScPd6Bi", "space_group": "P4/mmm", "share_of_atoms": 0.727, "formation_energy_eV_per_atom": -0.564, "structure_is_from": "Alexandria"}, {"formula": "Pd5Bi2", "space_group": "C2/m", "share_of_atoms": 0.212, "formation_energy_eV_per_atom": -0.256, "structure_is_from": "the Materials Project"}, {"formula": "PdBi", "space_group": "P6_3/mmc", "share_of_atoms": 0.061, "formation_energy_eV_per_atom": -0.298, "structure_is_from": "the Materials Project"}], "energy_above_that_mixture_meV_per_atom": 40}, "notes_on_the_results": {"notes": ["No lower state came from starting with parallel spins."]}, "run_times": {"relaxation_and_ground_state": ["The learned potential PET-MAD, first guess at the structure, which DFT may not use (11 atoms): 8 s on 4 vCPUs (AMD EPYC).", "r²SCAN single point, 2 runs (11 atoms): 22 s (48 k-points, spin-polarised) and 23 s (200 k-points, light settings) on 4 vCPUs (Intel Xeon).", "r²SCAN single point, 3 runs (11 atoms): from 16 s (200 k-points, spin-polarised, light settings) to 22 s (450 k-points) on 16 vCPUs (Intel Xeon), summing to 56 s.", "r²SCAN relaxation (11 atoms, 200 k-points, 7 steps): 23 s on 16 vCPUs (Intel Xeon).", "r²SCAN single point with band energies (11 atoms, 240 k-points, bands at 366 k-points): 53 s on 16 vCPUs (Intel Xeon).", "r²SCAN single point with density of states (11 atoms, 135 k-points, 1,080-point k-mesh for the density of states): 21 s on 16 vCPUs (Intel Xeon).", "r²SCAN+SOC single point with density of states (11 atoms, 135 k-points, 1,080-point k-mesh for the density of states): 97 s on 16 vCPUs (Intel Xeon).", "Together these used 70 vCPU-minutes."]}}